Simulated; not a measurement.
{"series": "Ti(CH3)CpCl2* → TiCpCl2* + CH3* (Cp is cyclopentadienyl, C5H5), on the clean faces of conductors", "what_changes": "the face", "about": "These values are gathered from the members' own records, and the series may have further members that aren't given here. A pair of members is compared in the methods that have both. The methods disagree on it if two put it in opposite orders, each by more than any stated margin, and it's otherwise too close to tell if one is within that margin. Signs are counted likewise. A percentage is null where the mean size is within the margin. Agreement between methods doesn't show that they're right.", "quantities": [{"quantity": "the reaction's energy, in eV", "methods_and_checks": ["Plane-wave PAW DFT. rev-vdW-DF2 made the structures and vibrations, from starts that learned potentials proposed, and r²SCAN+rVV10, optB88-vdW and RPBE are single points on those structures. optB88-vdW is close kin to rev-vdW-DF2, so their agreement shows little, and RPBE has no dispersion, so it binds large fragments too weakly. A star marks what is adsorbed. Each fragment is alone in its cell on a clean face, where a film that grows is crowded and rough. Energies are electronic, with no zero-point energy unless they say so. Against 9 binding energies of H, O and small molecules on Ru, Rh and Ir, derived from measurements, the mean absolute error was 0.33 eV (29% of the mean size) in rev-vdW-DF2, 0.49 (43%) in r²SCAN+rVV10, 0.33 (29%) in optB88-vdW and 0.29 (25%) in RPBE. In rev-vdW-DF2, all of them were too strong. RPBE's error is mostly that of NH₃ and two alkanes, which it binds too weakly or not at all. In rev-vdW-DF2, 7 differences between them of over 0.2 eV (0.61 on average) were 25% off, and 100% had the right sign. So rev-vdW-DF2 missed our pass mark (0.2 eV and 25%, with differences under 50% off and 85% right in sign). Trends between faces are barely tested. No measured case had a halogen, a precursor or a large ligand, or was on Mo or a compound. In all 26 whole reactions that were checked against tabulated enthalpies (of metal halides, carbonyls and RuO₄), all four methods put the way from the gaseous precursor to the film too far uphill, by a mean 1.6 to 1.9 eV a molecule (47% to 57% of the mean size). Their spread doesn't show this error, and how it's shared among the steps is unknown."], "members": [{"member": "Al₃Ti(110)", "note": "TiCpCl2* has a moment in r²SCAN+rVV10 that differs from rev-vdW-DF2's by over 2 μB, so that energy may include the slab's own magnetism.", "rev-vdW-DF2": -0.64, "r²SCAN+rVV10": -0.82, "optB88-vdW": -0.66, "RPBE": -1.03}, {"member": "γ-TiAl(110)", "note": "TiCpCl2* has a moment, but r²SCAN+rVV10 would make the whole slab a magnet. So that method ran without spin, and its energy includes rev-vdW-DF2's change with spin, of -0.02 eV. TiCpCl2* has a moment in RPBE that differs from rev-vdW-DF2's by over 2 μB, so that energy may include the slab's own magnetism.", "rev-vdW-DF2": -0.56, "r²SCAN+rVV10": -0.53, "optB88-vdW": -0.57, "RPBE": -0.92}], "agreement": {"margin": 0.05, "all methods but RPBE": {"on_each_member's_sign": {"agree": 2, "disagree": 0}, "on_each_pair's_order": {"agree": 1, "disagree": 0}}, "all methods": {"on_each_member's_sign": {"agree": 2, "disagree": 0}, "on_each_pair's_order": {"agree": 1, "disagree": 0}}, "r²SCAN+rVV10 against rev-vdW-DF2": {"on_each_member's_sign": {"agree": 2, "disagree": 0}, "on_each_pair's_order": {"agree": 1, "disagree": 0}, "mean_difference": -0.075, "mean_absolute_difference_as_percent_of_the_mean_size": 17.5, "mean_absolute_difference_in_changes_between_members_as_percent_of_their_mean_size": 262.5}, "optB88-vdW against rev-vdW-DF2": {"on_each_member's_sign": {"agree": 2, "disagree": 0}, "on_each_pair's_order": {"agree": 1, "disagree": 0}, "mean_difference": -0.015, "mean_absolute_difference_as_percent_of_the_mean_size": 2.5, "mean_absolute_difference_in_changes_between_members_as_percent_of_their_mean_size": 12.5}, "RPBE against rev-vdW-DF2": {"on_each_member's_sign": {"agree": 2, "disagree": 0}, "on_each_pair's_order": {"agree": 1, "disagree": 0}, "mean_difference": -0.375, "mean_absolute_difference_as_percent_of_the_mean_size": 62.5, "mean_absolute_difference_in_changes_between_members_as_percent_of_their_mean_size": 37.5}}}, {"quantity": "the barrier, as the rise from the reactants to the highest of them, the top and the products, in eV", "methods_and_checks": ["Plane-wave PAW DFT. rev-vdW-DF2 made the structures and vibrations, from starts that learned potentials proposed, and r²SCAN+rVV10, optB88-vdW and RPBE are single points on those structures. optB88-vdW is close kin to rev-vdW-DF2, so their agreement shows little, and RPBE has no dispersion, so it binds large fragments too weakly. A star marks what is adsorbed. Each fragment is alone in its cell on a clean face, where a film that grows is crowded and rough. Energies are electronic, with no zero-point energy unless they say so. Against 15 barriers of small molecules on Ru, Rh, Ir and NiAl, derived from measurements (three are those of functionals that match molecular beams, one of them RPBE), the mean absolute error was 0.41 eV (46% of the mean size) in rev-vdW-DF2, 0.50 (55%) in r²SCAN+rVV10, 0.35 (39%) in optB88-vdW and 0.16 (18%) in RPBE. On average rev-vdW-DF2 put the 7 from the gas 0.56 eV (77%) too low, the 5 splittings on the surface 0.29 eV (31%) too low and the 3 recombinations 0.28 eV (22%) too high. In rev-vdW-DF2, 29 differences between them of over 0.2 eV (0.87 on average) were 58% off, and 86% had the right sign. So rev-vdW-DF2 missed our pass mark (0.2 eV and 25%, with differences under 50% off and 85% right in sign). RPBE met it. Trends between faces are barely tested. No measured case had a halogen, a precursor or a large ligand, or was on Mo or a silicide. In all 26 whole reactions that were checked against tabulated enthalpies (of metal halides, carbonyls and RuO₄), all four methods put the way from the gaseous precursor to the film too far uphill, by a mean 1.6 to 1.9 eV a molecule (47% to 57% of the mean size). Their spread doesn't show this error, and how it's shared among the steps is unknown."], "members": [{"member": "Al₃Ti(110)", "note": "TiCpCl2* has a moment in r²SCAN+rVV10 that differs from rev-vdW-DF2's by over 2 μB, so that energy may include the slab's own magnetism. The top has a moment in r²SCAN+rVV10 that differs from rev-vdW-DF2's by over 2 μB, so that energy may include the slab's own magnetism.", "r²SCAN+rVV10": 0.61, "optB88-vdW": 0.72, "RPBE": 0.58}, {"member": "γ-TiAl(110)", "note": "The reactants are still whole on both sides of this saddle, so it only changes how they're bound. TiCpCl2* has a moment, but r²SCAN+rVV10 would make the whole slab a magnet. So that method ran without spin, and its energy includes rev-vdW-DF2's change with spin, of -0.02 eV. TiCpCl2* has a moment in RPBE that differs from rev-vdW-DF2's by over 2 μB, so that energy may include the slab's own magnetism. ", "rev-vdW-DF2": 0.58, "r²SCAN+rVV10": 0.59, "optB88-vdW": 0.57, "RPBE": 0.4}]}]}